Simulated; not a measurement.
{"formula": "Ba2Pt4ZnSn3", "space_group": "P-4m2", "property": "optical response and colour of a metal", "method": {"name": "r²SCAN", "program": "dft", "known_error": "In our tests on 21 metals, its reflectance near 633 nm missed the measured one by 4 percentage points in the median, but by 19 to 28 in copper, TiN and AuAl₂, and in an earlier test by 38 in VN."}, "notes": ["The spectrum is that of independent particles, without local fields or spin–orbit coupling. The free electrons' damping isn't calculated, but taken as 0.1 eV. The transitions between bands are smeared by 0.1 eV, and their lifetimes, which would smooth peaks and dips, are left out.", "A reflectance is a flat surface's at normal incidence, and the colour is that of its mirror reflection in daylight. They and ε are means over polarisations. The film is free-standing and has that mean ε, and the sunlight is AM1.5G. The sphere is far smaller than the wavelength, and a value for a range is a mean over photon energy.", "The lowest plasmon is taken as the first energy at which ε₁ rises through zero with an ε₂ under 2, or under 5 if that zero is sharp. The strongest peak of energy loss can lie far higher. Over 8 eV ε₁ often grazes zero, so the plasmon can be many eV wide, and another zero could have counted. Its energy hasn't been tested against measurement."], "structure": {"cell": {"a": 4.735, "c": 10.52}, "sites": [["Ba", "2g", 0, 0.5, 0.2515], ["Pt", "1a", 0, 0, 0], ["Pt", "1b", 0.5, 0.5, 0], ["Pt", "2g", 0, 0.5, 0.6198], ["Zn", "1c", 0.5, 0.5, 0.5], ["Sn", "1d", 0, 0, 0.5], ["Sn", "2g", 0, 0.5, 0.8774]], "relaxed_in": "r²SCAN", "starting_structure": "a calculated one from the Alexandria database"}, "values": {"unscreened_plasma_energy_of_free_electrons_eV": 4.12, "least_unscreened_plasma_energy_over_polarisations_eV": 3.14, "polarisation_of_plasmon_and_onset": "across c", "lowest_plasmon_eV": 11.64, "interband_onset_eV": null, "reflectance_percent": {"450 nm": 43, "550 nm": 58, "633 nm": 60, "650 nm": 61}, "permittivity_at_633_nm": {"ε1": -5.7, "ε2": 15}, "interband_ε2": {"0.5 eV": 77, "0.75 eV": 42, "1 eV": 30, "1.25 eV": 20, "1.5 eV": 17, "2 eV": 14, "3 eV": 7.4, "5 eV": 6.0}, "plasmonic_quality_−ε1/ε2_at_633_nm": 0.39, "colour_CIELAB": {"L*": 80, "a*": -2, "b*": 13, "C*": 13}, "sunlight_absorbed_by_an_opaque_piece_percent": 40, "daylight_through_a_10_nm_film_percent": 34, "width_of_hyperbolic_range_eV": 0.0, "absorption_of_a_small_sphere_in_water_um2_per_um3": {"400 to 700 nm": 27, "700 to 1350 nm": 6.3}, "mean_interband_ε2_from_800_to_2500_nm": 33}, "ground_state": {"method": "r²SCAN", "program": "dft", "energy_above_hull_meV_per_atom": 39, "magnetic_order": "none"}, "notes_on_the_results": {"notes": ["The free electrons' plasma energy is 4.12 eV (4.5 across c and 3.1 along c). The plasmon is given for light polarised across c, where the crystal conducts best. That polarisation's ε₁ first rises through zero at 1.56 eV, but with an ε₂ of 17 that is too damped to count as a plasmon. The lowest zero that is sharp, or has little loss, is the plasmon at 11.64 eV.", "For light polarised across c, the ε₂ of the transitions between bands is already over 1 at 0.3 eV, the lowest energy that is looked at, so no onset is given. A clear window, in which it stays under 1 just above the plasmon, is looked for only where the plasmon lies under 5 eV.", "At 633 nm, by axis, ε is −4.1 + 17i across c and −9.0 + 8.9i along c. Depending on the polarisation, it reflects 57% across c and 67% along c, a contrast of 10 points.", "The absorption of a small sphere of it in water has no strong, clear peak between 0.5 and 5 eV, but rises to 56 μm² per μm³ by 5 eV. The sphere's plasmon needs ε₁ near −3.5 and a small ε₂.", "From 3.08 eV to 4.41 eV, ε₁ is negative for one polarisation and positive for another, and that is the widest of several such stretches. But to count as hyperbolic it has to be larger in size than ε₂ in both, and no such range is 0.05 eV wide. Within that stretch it comes nearest at 3.55 eV, where ε is −1.7 + 7.4i across c and 1.1 + 4.7i along c."]}, "run_times": {"this_property": ["r²SCAN single point with independent-particle optics (10 atoms, 256 k-points, 128-point k-mesh for the optics, 173 bands, k·p interpolation between the k-points): 2.4 min on 4 vCPUs (AMD EPYC)."]}}